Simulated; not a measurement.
{"formula": "Ta2Ni9Zn", "space_group": "P4/mmm", "property": "plasma frequency and Fermi velocity", "method": {"name": "r²SCAN", "program": "The DFT code and BoltzTraP2 26.3.1", "known_error": "In our tests on 28 metals, its plasma frequencies missed the measured ones by 13% in the median and were mostly too high, most of all in the magnets Fe and FeSn, at 1.7 and 2.6 times the measured."}, "notes": ["BoltzTraP2 interpolated the bands from 355 irreducible k-points. The sums over the Fermi surface are at 300 K, without spin–orbit coupling. The plasma frequency is Drude's, unscreened. All electrons are taken to have one mean free path λ, which isn't calculated. Correlations that make electrons heavier are left out."], "structure": {"cell": {"a": 3.616, "c": 10.697}, "sites": [["Ta", "2g", 0, 0, 0.3247], ["Ni", "1c", 0.5, 0.5, 0], ["Ni", "2e", 0, 0.5, 0.5], ["Ni", "2h", 0.5, 0.5, 0.3331], ["Ni", "4i", 0, 0.5, 0.1635], ["Zn", "1a", 0, 0, 0]], "relaxed_in": "r²SCAN", "starting_structure": "a calculated one from the Alexandria database"}, "values": {"plasma_frequency_eV": 2.24, "rms_fermi_velocity_1e5_m_per_s": 4.75, "resistivity_times_mean_free_path_1e-16_ohm_m2": 51.2, "lowest_plasma_frequency_eV": 1.72, "highest_plasma_frequency_eV": 2.45, "resistivity_times_mean_free_path_along_best_axis_1e-16_ohm_m2": 44.0, "resistivity_times_mean_free_path_along_worst_axis_1e-16_ohm_m2": 75.9}, "ground_state": {"method": "r²SCAN", "program": "dft", "energy_above_hull_meV_per_atom": 8, "magnetic_order": "none"}, "notes_on_the_results": {"notes": ["The plasma frequency is 2.45 eV in the ab plane and 1.72 along c, with a root mean square of 2.24. On their own k-mesh, these sums have 0.099 states per eV and atom at the Fermi level.", "The resistivity times λ is 44.0 × 10⁻¹⁶ Ω m² in the ab plane and 75.9 along c, with a harmonic mean of 51.2."]}, "run_times": {"this_property": ["r²SCAN single point with band energies (12 atoms, 324 k-points, bands at 60 k-points): 20 s on 4 vCPUs (AMD EPYC).", "r²SCAN single point with band energies, 4 runs (12 atoms, 324 k-points): from 11 s (bands at 156 k-points) to 17 s (bands at 320 k-points) on 16 vCPUs (AMD EPYC), summing to 60 s.", "BoltzTraP2, band interpolation and Boltzmann transport, 3 runs (12 atoms): from 6 s (9 bands, 60 irreducible k-points) to 7 s (8 bands, 156 irreducible k-points) on 4 vCPUs (Intel Xeon), summing to 19 s.", "Together these used 19 vCPU-minutes."]}}